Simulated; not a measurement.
{"formula": "LiPa2Br11", "space_group": "Ibam", "property": "electric field gradients and quadrupole couplings", "method": {"name": "r²SCAN+rVV10", "program": "dft", "known_error": "In our tests on 74 crystals, 83 quadrupole couplings of various elements lay typically 10% from the measured ones, and within 25% four times in five, though small ones can be far off."}, "notes": ["The gradients are for atoms at rest. Vzz is the tensor's principal value of largest size. A coupling is the size of eQVzz/h, for the isotope's tabulated quadrupole moment Q (Stone, IAEA, INDC(NDS)-0833, 2021). A site's number counts its element's sites in the structure's order. The gradients are calculated with harder PAW data than usual, which can change the gradients at elements other than Pa by about a tenth.", "Spin–orbit coupling is left out, which can move the gradients at and beside Pa. In our tests it moved some heavy elements' by next to nothing, and Bi's in Bi₂Se₃ by over half.", "The remaining notes are on the crystal's structure and ground state.", "Few compounds of Pa have been made, so a missing competing phase is likelier than usual.", "Where empty 5f levels set the gap, that in r²SCAN+rVV10 can be far narrower than a hybrid functional's, and we haven't tested it against measurement.", "With spin–orbit coupling a gap in r²SCAN+rVV10 is usually too narrow, so it needn't be nearer the real one than the gap without."], "caution": "Some of these results are doubtful; see the notes after them.", "values": {"sites": {"Li": {"Vzz_1e21_V_per_m2": 0.143, "asymmetry": 0.33, "isotope": "7Li", "quadrupole_coupling_size_MHz": 0.138, "highest_NQR_line_MHz": 0.07}, "Pa": {"Vzz_1e21_V_per_m2": 17.8, "asymmetry": 0.45, "Vzz_axis": "towards a neighbouring Br"}, "Br1": {"Vzz_1e21_V_per_m2": 20.5, "asymmetry": 0.09, "isotope": "79Br", "quadrupole_coupling_size_MHz": 153, "highest_NQR_line_MHz": 76.6}, "Br2": {"Vzz_1e21_V_per_m2": 5.75, "asymmetry": 0.08, "isotope": "79Br", "quadrupole_coupling_size_MHz": 42.9, "highest_NQR_line_MHz": 21.5}, "Br3": {"Vzz_1e21_V_per_m2": 7.5, "asymmetry": 0.05, "isotope": "79Br", "quadrupole_coupling_size_MHz": 56.0, "highest_NQR_line_MHz": 28.0}, "Br4": {"Vzz_1e21_V_per_m2": -11.6, "asymmetry": 0.96, "isotope": "79Br", "quadrupole_coupling_size_MHz": 86.6, "highest_NQR_line_MHz": 49.5}}}, "structure": {"cell": {"a": 11.024, "b": 14.452, "c": 13.801}, "sites": [["Li", "4a", 0, 0, 0.25], ["Pa", "8j", 0.2368, 0.419, 0], ["Br", "4d", 0.5, 0, 0], ["Br", "8j", 0.0586, 0.8253, 0], ["Br", "16k", 0.1548, 0.3162, 0.1459], ["Br", "16k", 0.1817, 0.0464, 0.1314]], "relaxed_in": "r²SCAN+rVV10", "starting_structure": "a calculated one from the Alexandria database"}, "ground_state": {"method": "r²SCAN+rVV10", "program": "dft", "energy_above_hull_meV_per_atom": 80, "magnetic_order": "none"}, "notes_on_the_results": {"notes": ["Where the asymmetry is near 1, Vzz's sign and axis say little.", "The remaining notes are on the crystal's structure and ground state.", "The crystal's relaxation moved far from the starting structure."]}, "run_times": {"this_property": ["r²SCAN+rVV10 single point with electric field gradients (28 atoms, 45 k-points, 800 eV cutoff): 2.8 min on 16 vCPUs (AMD EPYC)."]}}